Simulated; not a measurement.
{"formula": "Sr2GeO4", "space_group": "Pna2_1", "property": "electronic permittivity and Born charges", "method": {"name": "HSE06 perturbation theory, with the ions held, on the structure from r²SCAN", "program": "dft", "known_error": "In our tests of HSE06 on 19 crystals without moments, the electronic permittivity was typically 2% from the measured one, and at worst 35% too low."}, "notes": ["Those differ slightly, which adds to the error of any difference between the runs, and can by itself fail a check.", "The indices and the reflectance, at normal incidence, hold well below the gap and above the vibrations, and the polarisability is by Clausius and Mossotti's relation. A single permittivity is a mean over directions, and the single index and the reflectance follow from the mean electronic permittivity. The principal indices are listed lowest first, and the birefringence is their spread.", "Tensors have x along a and y in the plane of a and b, and a Born tensor is that of the atom at its site's listed position, with a row for each direction of the field. An element's sites are numbered in the structure's order.", "The structure's stability wasn't tested in HSE06.", "The remaining notes are on the crystal's structure and ground state.", "The gap in r²SCAN is typically 20 to 30% too narrow, by our tests."], "caution": "Some of these results are doubtful; see the notes after them.", "values": {"electronic_permittivity": 3.11, "refractive_index": 1.76, "principal_refractive_indices": [1.758, 1.761, 1.775], "birefringence": 0.017, "reflectance_below_the_gap": 0.077, "electronic_polarisability_Å3_per_formula_unit": 10.3, "electronic_permittivity_tensor": [[3.15, 0, 0], [0, 3.1, 0], [0, 0, 3.09]], "born_charges_e": [{"site": "Sr1", "mean": 2.51, "tensor": [[2.76, 0.16, 0.02], [0.07, 2.42, 0.15], [0.07, 0.12, 2.34]]}, {"site": "Sr2", "mean": 2.52, "tensor": [[2.42, 0.01, 0], [0.14, 2.46, -0.15], [0.11, -0.01, 2.69]]}, {"site": "Sr3", "mean": 2.51, "tensor": [[2.39, -0.07, 0.01], [-0.04, 2.48, 0.01], [0.14, 0.05, 2.66]]}, {"site": "Sr4", "mean": 2.49, "tensor": [[2.7, 0.2, 0.05], [0.09, 2.46, 0.06], [0.11, -0.04, 2.32]]}, {"site": "Ge1", "mean": 2.92, "tensor": [[2.94, 0.04, -0.05], [0.01, 3.01, 0.03], [-0.07, 0.02, 2.81]]}, {"site": "Ge2", "mean": 3.0, "tensor": [[3.02, 0.1, -0.09], [0.08, 3.12, -0.04], [-0.06, -0.03, 2.86]]}, {"site": "O1", "mean": -1.98, "tensor": [[-1.66, -0.07, 0.11], [-0.11, -2.22, 0.36], [0.04, 0.41, -2.07]]}, {"site": "O2", "mean": -2.01, "tensor": [[-1.91, 0.22, -0.13], [0.26, -2.33, 0.33], [-0.12, 0.33, -1.8]]}, {"site": "O3", "mean": -2.01, "tensor": [[-1.99, -0.03, 0.28], [-0.05, -1.8, 0.17], [0.25, 0.16, -2.24]]}, {"site": "O4", "mean": -1.97, "tensor": [[-2.56, 0.22, 0.13], [0.21, -1.67, 0.14], [0.13, 0.13, -1.69]]}, {"site": "O5", "mean": -1.95, "tensor": [[-2.53, -0.06, 0.18], [-0.11, -1.63, -0.09], [0.19, -0.1, -1.69]]}, {"site": "O6", "mean": -2.03, "tensor": [[-2.0, -0.05, 0.28], [-0.11, -1.84, 0.21], [0.29, 0.18, -2.24]]}, {"site": "O7", "mean": -2.02, "tensor": [[-1.92, 0.29, -0.19], [0.3, -2.3, 0.24], [-0.16, 0.26, -1.82]]}, {"site": "O8", "mean": -1.99, "tensor": [[-1.66, 0, 0.06], [0.07, -2.17, -0.38], [0.03, -0.39, -2.13]]}]}, "structure": {"cell": {"a": 14.306, "b": 5.877, "c": 9.936}, "sites": [["Sr", "4a", 0.0442, 0.2237, 0], ["Sr", "4a", 0.1209, 0.203, 0.3672], ["Sr", "4a", 0.1286, 0.728, 0.7721], ["Sr", "4a", 0.2035, 0.7088, 0.142], ["Ge", "4a", 0.0207, 0.2723, 0.6536], ["Ge", "4a", 0.2355, 0.7188, 0.486], ["O", "4a", 0.005, 0.0458, 0.7651], ["O", "4a", 0.0301, 0.4782, 0.2221], ["O", "4a", 0.0433, 0.7865, 0.0051], ["O", "4a", 0.1232, 0.82, 0.5186], ["O", "4a", 0.1364, 0.3313, 0.6134], ["O", "4a", 0.2025, 0.1444, 0.135], ["O", "4a", 0.2038, 0.4652, 0.9305], ["O", "4a", 0.2478, 0.5074, 0.3624]], "relaxed_in": "r²SCAN", "starting_structure": "a calculated one from the Materials Project"}, "ground_state": {"method": "r²SCAN", "program": "dft", "energy_above_hull_meV_per_atom": 0, "magnetic_order": "none"}, "notes_on_the_results": {"notes": ["The field's k-mesh was a little too coarse. So HSE06's response is corrected by two thirds of the change that r²SCAN shows from that mesh to a converged one, since HSE06's electronic permittivity changed by about that share in our tests. Uncorrected, the mean electronic permittivity is 3.10."]}, "run_times": {"this_property": ["HSE06 single point (56 atoms, 4 k-points): 57 s on 16 vCPUs (AMD EPYC).", "HSE06 DFPT permittivity and Born charges with their ground state (56 atoms, 4 k-points): 23 min on 32 vCPUs (AMD EPYC).", "r²SCAN DFPT permittivity and Born charges with their ground state (56 atoms, 4 k-points): 3.9 min on 16 vCPUs (AMD EPYC).", "r²SCAN DFPT permittivity and Born charges with their ground state (56 atoms, 12 k-points, further k-points of its own for the field's response): 85 s on 16 vCPUs (AMD EPYC).", "Together these used 14 vCPU-hours."]}}